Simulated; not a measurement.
{"formula": "SrGeO3", "space_group": "Pm-3m", "property": "the elastic constants, and the bulk, shear and Young's moduli", "method": {"name": "small strains, starting from the crystal as relaxed in SCAN", "program": "VASP 6.6.1", "run_in": "SCAN", "as_run": ["VASP strained the relaxed crystal, in SCAN."], "in_general": "The cell is strained slightly along each independent direction, its atoms are relaxed, and the elastic constants are read from the stresses, in the ground state's own method and magnetic order. The moduli are Hill's means for a dense polycrystal at 0 K. They say how a perfect crystal gives at first, and nothing of when it yields or breaks. Our DFT code, VASP or ABINIT gives the forces and stresses, and our own scripts fit the constants to them. Outside our DFT code they also relax the atoms, and they correct VASP's stress for its cutoff."}, "notes": ["VASP strained the relaxed crystal, in SCAN."], "values": {"bulk_modulus_in_GPa": 189, "shear_modulus_in_GPa": 133, "Young's_modulus_in_GPa": 324}, "structure": {"cell": {"a": 3.803}, "sites": [["Sr", "1a", 0, 0, 0], ["Ge", "1b", 0.5, 0.5, 0.5], ["O", "3c", 0, 0.5, 0.5]], "relaxed_in": "SCAN", "starting_structure": "a measured one from the Crystallography Open Database"}, "notes_on_the_results": {"notes": ["Elastic constants in GPa (atoms relaxed under strains of about 1%): C₁₁ = 324, C₁₂ = 121, C₄₄ = 161.", "A polycrystal, by Hill's mean: bulk modulus 189 GPa, shear modulus 133 GPa, Young's modulus 324 GPa, Poisson's ratio 0.21."]}, "run_times": {"this_calculation": ["The learned potential PET-OMat, finite-difference Hessian to precondition DFT's relaxation, 2 runs (5 atoms): 1 s each on 4 vCPUs (AMD EPYC).", "VASP, SCAN relaxation in a fixed cell for the elastic constants, 2 runs (5 atoms, 11×11×11 k-mesh, 1 step): 1.9 to 3.5 min each on 16 vCPUs.", "Together these used 86 vCPU-minutes."]}}